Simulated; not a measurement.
{"formula": "Ni7B3", "space_group": "P6_3mc", "property": "surface energy and work function", "of": {"face": "(1 0 -1 1)", "terminations": ["3 Ni, with Ni at 0.55 Å beneath it as cut", "B, with 2 Ni at 0.52 Å beneath it as cut"]}, "method": {"name": "r²SCAN on a slab", "program": "dft", "known_error": "In our r²SCAN tests, work functions were 0.2 eV too low on average and up to 0.7 (37 faces of 16 crystals), and five elements' mean surface energies within 21% of measurement; compounds' are untested."}, "notes": ["The slab has no spin, so any moment that Ni would take up at the face is left out.", "The surface stress is rough: in our test on one face of a metal, it went from 0.8 to 1.9 N/m with the mesh and the thickness.", "The cut breaks 60.7 Ni–Ni (2.40 to 2.65 Å) and 21.5 Ni–B (1.98 to 2.44 Å) bonds per nm², for the two new faces together.", "The slab's two sides differ, so its energy and stress are their means, and any pair of numbers is in the order of the terminations.", "The slab is bare and stoichiometric. A learned potential (PET-OMat) chose its cut and starting positions, from which r²SCAN relaxed it, with its middle held. A reconstruction may have been missed, and no other thickness was tried."], "structure": {"cell": {"a": 6.914, "c": 4.32}, "sites": [["Ni", "2b", "1/3", "2/3", 0], ["Ni", "6c", 0.1238, 0.8762, 0.1956], ["Ni", "6c", 0.4561, 0.5439, 0.502], ["B", "6c", 0.189, 0.811, 0.7739]], "relaxed_in": "r²SCAN", "starting_structure": "a calculated one from the Open Quantum Materials Database", "slab": {"atoms": 60, "thickness_A": 10.5, "surface_cell": {"a": 6.91, "b": 8.15, "gamma": 64.9}}}, "values": {"mean_surface_energy_J_per_m2": 2.59, "work_function_eV": [4.65, 4.9], "mean_tensile_surface_stress_averaged_over_directions_N_per_m": 2.6, "outer_atoms_move_out_from_slab_middle_A": [{"Ni": -0.14}, {"B": -0.2}]}, "ground_state": {"method": "r²SCAN", "program": "dft", "energy_above_hull_meV_per_atom": 15, "magnetic_order": "none"}, "notes_on_the_results": {"notes": ["Another cut of this face gives 2.5 J/m², as the mean of its two sides."]}, "run_times": {"this_property": ["The learned potential PET-OMat, first guess at the structure, which DFT may not use (20 atoms): 9 s on 4 vCPUs (AMD EPYC).", "The learned potential PET-OMat, screening and relaxations of candidate slabs, 4 runs: from 35 s (at most 112 atoms, 1 face) to 1.8 min (at most 112 atoms, 7 faces) on 16 vCPUs (AMD EPYC), summing to 4.8 min.", "r²SCAN relaxation in a fixed cell, 2 runs (cell with vacuum, 5 steps): 1.9 min (40 atoms, 54 k-points) and 4.7 min (60 atoms, 36 k-points) on 4 vCPUs.", "r²SCAN relaxation in a fixed cell, 3 runs (60 atoms, 36 k-points, cell with vacuum): from 52 s (6 steps) to 2.6 min (5 steps) on 16 vCPUs, summing to 4.8 min.", "r²SCAN single point, 6 runs: from 86 s (20 atoms, 1,024 k-points) to 4.2 min (60 atoms, 64 k-points, cell with vacuum) on 4 vCPUs, summing to 20 min.", "r²SCAN single point, 2 runs (60 atoms, 64 k-points, cell with vacuum): 65 s to 2.4 min each on 16 vCPUs (Intel Xeon).", "Together these used 5.3 vCPU-hours.", "These runs were for 5 cuts of its faces together."]}}